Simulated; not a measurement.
{"formula": "RuMo2Se4", "space_group": "P-1", "property": "relaxed structure and formation energy", "method": {"name": "r²SCAN", "program": "dft", "known_error": "On compounds other than oxides and halides in our tests, it missed measured formation enthalpies by 0.06 eV per atom and volumes by 1.6% on average. Its competing phases and elements may have used any of our builds. Put on one zero, their energies agreed within 0.13 meV per atom in nine of ten, but about one magnetic run in fifty ended in another state."}, "notes": ["A learned potential took the relaxation's first steps, and DFT finished it. No distortion of lower symmetry was looked for, except any that an order of spins or orbitals brings, so the crystal may be unstable against one.", "The hull is built from a list of measured and predicted phases of these elements, in the same method. Most of those were relaxed by a learned potential and then loosely by DFT, which in a few left the potential's cell as it was.", "In our tests the cohesive energies of 22 transition metals missed by 0.4 eV per atom on average, and a compound carries its elements' errors in proportion.", "A label such as Mo1 counts that element's sites, in the structure's order.", "The formation energy is relative to hcp Ru, bcc Mo and trigonal Se.", "The relaxed crystal is itself among the listed phases, one from the Materials Project."], "caution": "Some of these results are doubtful; see the notes after them.", "structure": {"cell": {"a": 6.705, "b": 6.709, "c": 6.814, "alpha": 92.14, "beta": 94.38, "gamma": 94.02}, "sites": [["Ru", "2i", 0.0504, 0.4108, 0.238], ["Mo", "2i", 0.0845, 0.7625, 0.448], ["Mo", "2i", 0.2633, 0.4589, 0.5906], ["Se", "2i", 0.1222, 0.285, 0.8825], ["Se", "2i", 0.2304, 0.1311, 0.3809], ["Se", "2i", 0.2769, 0.7873, 0.7835], ["Se", "2i", 0.3705, 0.6265, 0.2716]], "relaxed_in": "r²SCAN", "before_relaxation": {"source": "a calculated one from the Materials Project", "space_group": "P-1", "cell": {"a": 6.706, "b": 6.713, "c": 6.811, "alpha": 91.98, "beta": 94.46, "gamma": 93.88}, "sites": [["Ru", "2i", 0.0504, 0.4108, 0.2375], ["Mo", "2i", 0.0843, 0.7627, 0.4476], ["Mo", "2i", 0.2637, 0.4582, 0.591], ["Se", "2i", 0.1228, 0.2842, 0.883], ["Se", "2i", 0.231, 0.1309, 0.3814], ["Se", "2i", 0.2771, 0.7862, 0.7834], ["Se", "2i", 0.3697, 0.6268, 0.2711]]}}, "values": {"formation_energy_eV_per_atom": -0.675, "energy_above_hull_meV_per_atom": 0, "cohesive_energy_eV_per_atom": 4.63, "band_gap_eV": 0.59, "gap_is_direct": true, "least_direct_gap_eV": 0.59, "density_g_per_cm3": 6.64, "volume_Å3_per_atom": 21.76, "magnetic_order": "none", "dimensions_of_bonding": 3, "is_polar": false, "nearest_neighbours_Å": {"Ru–Se": 2.48, "Mo–Se": 2.52}, "neighbours": {"Ru": "5 Se at 2.48 to 2.63 Å and 4 Mo (1 at 2.66, 1 at 2.67 and 2 at 2.70 Å)", "Mo1 and Mo2": "5 Se at 2.52 to 2.67 Å, 2 Mo at 2.62 to 2.67 Å and 2 Ru at 2.66 to 2.70 Å", "Se1": "2 Ru at 2.55 and 2.63 Å and 2 Mo at 2.55 Å", "Se2 and Se4": "1 Ru at 2.49 Å and 3 Mo at 2.54 to 2.67 Å", "Se3": "1 Ru at 2.48 Å and 2 Mo at 2.52 and 2.53 Å"}, "shortest_distances_of_other_pairs_Å": {"Ru–Ru": 3.53}, "lowest_mixture_of_other_formulas": [{"formula": "MoSe2", "space_group": "R3m", "share_of_atoms": 0.857, "formation_energy_eV_per_atom": -0.749, "structure_is_from": "the Materials Project"}, {"formula": "Ru", "share_of_atoms": 0.143}], "energy_above_that_mixture_meV_per_atom": -33}, "measured": ["Measured on Mo4Ru2Se8 (Chevrel phase, R-3): band gap 1.3 eV."], "notes_on_the_results": {"notes": ["With a gap as narrow as this crystal's, r²SCAN can put the wrong valley lowest, as it does in Ge.", "Through its 5 Se, Ru shares edges with 1 Ru and 4 Mo, and corners with 4 Mo. Through its 5 Se, each Mo shares edges with 2 Ru and 3 Mo, and corners with 2 Ru and 2 Mo (Mo–Se–Mo 131 to 133°).", "No moments survive from a start with parallel spins.", "The band gap is direct, at Γ.", "At its size, the gap in r²SCAN is typically 20 to 40% too narrow, by our tests, and can be under half the real one."]}, "run_times": {"relaxation_and_ground_state": ["r²SCAN single point, 2 runs (14 atoms): 14 s (128 k-points) and 16 s (36 k-points, spin-polarised) on 16 vCPUs (AMD EPYC).", "r²SCAN relaxation (14 atoms, 72 k-points, 6 steps): 17 s on 16 vCPUs (AMD EPYC).", "r²SCAN single point with band energies, 2 runs (14 atoms, 90 k-points): 10 s (bands at 7 k-points) and 31 s (bands at 196 k-points) on 16 vCPUs (AMD EPYC).", "Together these used 23 vCPU-minutes."]}}